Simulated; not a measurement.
{"formula": "Fe2SiO4", "space_group": "Pmc2_1", "property": "the elastic constants, and the bulk, shear and Young's moduli", "method": {"name": "small strains, starting from the crystal as relaxed in rVV10", "program": "VASP 6.6.1", "run_in": "rVV10", "as_run": ["VASP strained the relaxed crystal, in rVV10."], "in_general": "The cell is strained slightly along each independent direction, its atoms are relaxed, and the elastic constants are read from the stresses, in the ground state's own method and magnetic order. The moduli are Hill's means for a dense polycrystal at 0 K. They say how a perfect crystal gives at first, and nothing of when it yields or breaks. Our DFT code, VASP or ABINIT gives the forces and stresses, and our own scripts fit the constants to them. Outside our DFT code they also relax the atoms, and they correct VASP's stress for its cutoff.", "caveats": ["The ground state's runs didn't search the filling of the open d or f shell, so a state of lower energy, perhaps with a gap, may have been missed."]}, "notes": ["VASP strained the relaxed crystal, in rVV10."], "values": {"bulk_modulus_in_GPa": null, "shear_modulus_in_GPa": null, "Young's_modulus_in_GPa": null}, "structure": {"cell": {"a": 5.952, "b": 4.957, "c": 10.47}, "sites": [["Fe", "2a", 0, 0.2278, 0], ["Fe", "2b", 0.5, 0.2703, 0.4448], ["Fe", "4c", 0.224, 0.243, 0.7169], ["Si", "2a", 0, 0.3248, 0.3217], ["Si", "2b", 0.5, 0.1808, 0.1292], ["O", "2a", 0, 0.0034, 0.8245], ["O", "2a", 0, 0.4371, 0.171], ["O", "2b", 0.5, 0.0412, 0.2742], ["O", "2b", 0.5, 0.4888, 0.629], ["O", "4c", 0.2193, 0.4762, 0.3877], ["O", "4c", 0.2812, 0.0294, 0.0588]], "relaxed_in": "rVV10", "starting_structure": "a measured one from the Crystallography Open Database"}, "notes_on_the_results": {"notes": ["Stiffness: no result. A strained cell's calculation didn't finish."]}, "run_times": {"this_calculation": ["The learned potential PET-OMat, finite-difference Hessian to precondition DFT's relaxation (28 atoms): 18 s on 4 vCPUs (AMD EPYC).", "VASP, rVV10 relaxation in a fixed cell for the elastic constants, unfinished (28 atoms, 720 k-points, spin-polarised): 10 h on 32 vCPUs (AMD EPYC).", "Together these used 320 vCPU-hours."]}}